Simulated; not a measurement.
{"formula": "Sc3PdAl3Ge2", "space_group": "P-62m", "property": "electric field gradients and quadrupole couplings", "method": {"name": "r²SCAN", "program": "our DFT code", "known_error": "In our tests on 74 crystals, 83 quadrupole couplings of various elements lay typically 10% from the measured ones, and within 25% four times in five, though small ones can be far off."}, "notes": ["The gradients are for atoms at rest. Vzz is the tensor's principal value of largest size. A coupling is the size of eQVzz/h, for the isotope's tabulated quadrupole moment Q (Stone, IAEA, INDC(NDS)-0833, 2021).", "The gradient at Pd is what is left of large parts that cancel. In our repeats of gradients over 0.3 × 10²¹ V/m² that passed our other checks, our DFT code's and VASP's sizes differed by over a quarter at 3 of 36 sites of Pd and 12 of 55 of Pt."], "caution": "Some of these results are doubtful; see the notes after them.", "structure": {"cell": {"a": 6.679, "c": 4.069}, "sites": [["Sc", "3f", 0.4176, 0, 0], ["Pd", "1a", 0, 0, 0], ["Al", "3g", 0.7607, 0, 0.5], ["Ge", "2d", "1/3", "2/3", 0.5]], "relaxed_in": "r²SCAN", "starting_structure": "a calculated one from the Open Quantum Materials Database"}, "values": {"sites": {"Sc": {"Vzz_1e21_V_per_m2": 0.39, "asymmetry": 0.21, "isotope": "45Sc", "quadrupole_coupling_size_MHz": 2.1, "highest_NQR_line_MHz": 0.447}, "Pd": {"Vzz_1e21_V_per_m2": -0.5, "asymmetry": 0.0, "isotope": "105Pd", "quadrupole_coupling_size_MHz": 7.9, "highest_NQR_line_MHz": 2.37}, "Al": {"Vzz_1e21_V_per_m2": -1.63, "asymmetry": 0.35, "Vzz_axis": "along c", "isotope": "27Al", "quadrupole_coupling_size_MHz": 5.78, "highest_NQR_line_MHz": 1.69}, "Ge": {"Vzz_1e21_V_per_m2": -6.86, "asymmetry": 0.0, "isotope": "73Ge", "quadrupole_coupling_size_MHz": 32.5, "highest_NQR_line_MHz": 5.42}}}, "ground_state": {"method": "r²SCAN", "program": "our DFT code", "energy_above_hull_meV_per_atom": 0, "magnetic_order": "none"}, "notes_on_the_results": {"notes": ["By Löwdin's projections, Al's p orbital along the axis of Vzz holds 0.96 electrons, and the two across it 0.73 each on average. These counts move charge from anions to cations, so they compare only between sites with like neighbours, and to about 0.03 electron. In our tests such counts followed large changes of a gradient, but not always those of about 10%.", "At Sc, Pd and Ge, a coarser mesh of k-points may change the gradient by up to a quarter, or by 0.04 × 10²¹ V/m² where it is small."]}, "run_times": {"this_property": ["Our DFT code, r²SCAN single point with electric field gradients (9 atoms, 2,880 k-points): 14 s on 16 vCPUs (AMD EPYC).", "Our DFT code, r²SCAN single point with electric field gradients (9 atoms, 1,600 k-points): 35 s on 4 vCPUs (AMD EPYC).", "Our DFT code, r²SCAN single point (9 atoms, 768 k-points): 22 s on 4 vCPUs (AMD EPYC).", "Together these used 7.5 vCPU-minutes."]}}